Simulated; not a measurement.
{"formula": "MoNi4Ru", "space_group": "C2/m", "property": "Mössbauer parameters", "of": {"nucleus": "99Ru"}, "method": {"name": "r²SCAN", "program": "dft", "known_error": "In our tests its isomer shifts missed 11 measured ones by 0.06 mm/s on average, of a range of 1.9."}, "notes": ["The parameters are for atoms at rest. Velocities are for the γ ray of 89.4 keV. The coupling is eQVzz, for the excited level's tabulated quadrupole moment Q of +231 mb (Stone, IAEA, INDC(NDS)-0833, 2021).", "The hyperfine field rests on the calculated magnetic order, leaves out its orbital and dipolar parts, which can be as large, and isn't given as a value. In our tests on two oxides, with parallel spins, it was 0.9 and 2.9 times the measured one.", "The isomer shift is against Ru metal, from the density at the nucleus by a straight line that is fitted to the measured shifts of 11 sites. Four of those are complex ions, which we calculated in salts of our own choice. We haven't compared this nucleus's calculated couplings with measured ones.", "The gradients are those of the magnetic state, whose order, uneven filling of the orbitals or slight distortion can give a site a gradient or an asymmetry that the structure's symmetry forbids."], "caution": "The crystal's structure or ground state is in some doubt; see the notes after the results.", "structure": {"cell": {"a": 4.462, "b": 7.572, "c": 4.442, "beta": 109.94}, "sites": [["Mo", "2a", 0, 0, 0], ["Ni", "4g", 0, 0.3331, 0], ["Ni", "4h", 0, 0.1685, 0.5], ["Ru", "2d", 0, 0.5, 0.5]], "relaxed_in": "r²SCAN", "starting_structure": "a calculated one from the Alexandria database"}, "values": {"sites": {"Ru": {"isomer_shift_mm_per_s": 0.03, "quadrupole_coupling_mm_per_s": -0.15, "Vzz_1e21_V_per_m2": -1.99, "asymmetry": 0.68, "Vzz_axis": "at 90° to its shortest bond (to Ni)", "contact_hyperfine_field_T": null}}}, "ground_state": {"method": "r²SCAN", "program": "dft", "energy_above_hull_meV_per_atom": 66, "magnetic_order": "ferromagnetic", "kind_of_order_is_decided_in_this_method": false}, "notes_on_the_results": {"notes": ["At Ru the calculation gives a contact hyperfine field of −10.8 T, counted as positive along the crystal's net spin moment.", "By Löwdin's projections, Ru's d orbitals hold 7.38 electrons, and dxy + dx²−y² − (dxz + dyz)/2 − dz² is −0.02, with z along the axis of Vzz. These counts move charge from anions to cations, so they compare only between sites with like neighbours, and to about 0.03 electron. A positive imbalance makes Vzz more positive, but uneven p orbitals, which aren't counted, often outweigh it.", "The remaining notes are on the crystal's structure and ground state.", "The magnetic order is undecided, since the lowest states are too close to rank with confidence. DFT often gives a metal weak moments that the real one lacks, so this one's may not be real.", "The ground state leaves out spin–orbit coupling, which is strong on Ru, and can change or remove the moments, and with them the order and any gap."]}, "run_times": {"this_property": ["r²SCAN single point with electric field gradients, 2 runs (6 atoms, spin-polarised): 43 s (2,744 k-points) and 97 s (5,616 k-points) on 16 vCPUs (AMD EPYC).", "r²SCAN single point (6 atoms, 1,452 k-points, spin-polarised): 32 s on 16 vCPUs (AMD EPYC).", "Together these used 46 vCPU-minutes."]}}